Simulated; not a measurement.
{"formula": "K3NaAg2P2", "space_group": "Pm", "property": "band gap", "method": {"name": "HSE06, without phonons or spin–orbit coupling, but for the values that name the coupling", "program": "dft", "known_error": "In our tests on 80 compounds of Cu or Ag, HSE06 missed the measured gap by 0.35 eV on average, and was usually too narrow."}, "notes": ["Coordinates of k are in the reciprocal axes of the conventional cell."], "values": {"band_gap_eV": 1.63, "gap_type": "indirect", "valence_top_at": "zone-boundary point k = (0.5, 0, −0.5)", "conduction_bottom_at": "Γ", "least_direct_gap_eV": 1.89, "least_direct_gap_at": "Γ", "band_gap_with_spin_orbit_eV": 1.62}, "structure": {"cell": {"a": 6.013, "b": 5.771, "c": 6.166, "beta": 102.46}, "sites": [["K", "1a", 0, 0, 0], ["K", "1a", 0.3503, 0, 0.6671], ["K", "1b", 0.0781, 0.5, 0.3795], ["Na", "1b", 0.7116, 0.5, 0.7045], ["Ag", "2c", 0.544, 0.2498, 0.1976], ["P", "1a", 0.7968, 0, 0.461], ["P", "1b", 0.3053, 0.5, 0.9238]], "relaxed_in": "r²SCAN+rVV10", "starting_structure": "a calculated one from the Open Quantum Materials Database"}, "ground_state": {"method": "r²SCAN+rVV10", "program": "dft", "energy_above_hull_meV_per_atom": 19, "band_gap_eV": 1.28, "magnetic_order": "none"}, "notes_on_the_results": {"notes": ["The gap with spin–orbit coupling is HSE06's, less the 0.01 eV that the coupling takes from the gap in r²SCAN on this structure."]}, "run_times": {"this_property": ["HSE06 single point with band energies (8 atoms, 80 k-points, bands at 3 k-points): 22 s on 16 vCPUs (Intel Xeon).", "r²SCAN single point, 2 runs (8 atoms): 10 s (40 k-points) and 18 s (180 k-points) on 4 vCPUs (Intel Xeon).", "r²SCAN single point with band energies, 2 runs (8 atoms, 40 k-points): 13 s (bands at 10 k-points) and 28 s (bands at 111 k-points) on 4 vCPUs (Intel Xeon).", "r²SCAN+SOC single point with band energies (8 atoms, 40 k-points, with a search for the band edges over many further k-points): 32 s on 16 vCPUs (Intel Xeon).", "Together these used 19 vCPU-minutes.", "Of these, the runs added for a study of the band edges with spin–orbit coupling (methods run: r²SCAN, r²SCAN+SOC) used 13 vCPU-minutes.", "A calculation may also rest on runs that weren't added for it."]}}